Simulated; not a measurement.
{"formula": "Si", "crystal": "Si", "space_group": "Fd-3m", "property": "how much a point defect lowers the lattice thermal conductivity", "of": {"defect": "Se on Si's site", "site": "8a (0.125, 0.125, 0.125)", "charge": 2, "unpaired_electrons": 0, "guest's_distance_from_that_site_in_r²SCAN_Å": 0.01, "masses_amu": {"Se": 79.0, "Si": 28.1}, "1e20_per_cm3_as_percent_of_the_atoms": 0.2}, "series": ["Defects on Si's site in Si, at a charge of +2, as scatterers of heat", "Se on Si's site in Si, at each charge, as a scatterer of heat", "Se on Si's site in different crystals, at a charge of +2, as a scatterer of heat"], "method": {"programs": "VASP 6.6.1 for the forces, phono3py 4.13 for three-phonon scattering and the Boltzmann equation, FourPhonon 1.3 for four-phonon scattering, and our own scripts for the sum over the three lowest branches, isotope scattering (by Tamura's formula), relaxations, force constants and T-matrix", "steps": ["The defect's spin and starting structure were taken from a separate search of ours in VASP, among several structures. By that search's energies in r²SCAN, set against HSE06's band edges, this is its stable charge for Fermi levels from 0 to 0.44 eV above the valence-band top, in a gap of 1.14 eV.", "It was relaxed in r²SCAN in supercells of 64 and 216 sites, and from r²SCAN's structure in HSE06 and in PBEsol in 64, each at that method's own lattice constants, in a uniform background charge. Since one k-point can distort a defect in the small supercell, r²SCAN relaxed it there with 4 symmetric ones, and the force that one alone then leaves was taken out of the other two methods' relaxations. Its distances and stretching constants are given for the large supercell in r²SCAN, and for the small one in the other two.", "In each of those, force constants were calculated for the guest and its first neighbours, and for any far-moved or spin-bearing atoms and their neighbours, by moves of ±0.02 Å, with symmetry used for equivalent atoms. In r²SCAN's small supercell that was done for the nearest 17 atoms, out to about the second neighbours, and every method takes the outer ones' part from there. HSE06 and PBEsol take the change from the small supercell to the large one from r²SCAN. Further out, to about 11 Å, the change in the force constants comes from the defect's strain and the pure crystal's third-order constants.", "Each phonon's rate of scattering is the T-matrix's, which holds to all orders for one defect in an endless crystal (after Mingo and others, 2010). It's averaged over the defect's orientations, multiplied by the concentration, and added to the phonon's other rates. A rate that is given for a frequency is a weighted mean over the phonons within about 12% of it, each scaled to it as the fourth power (or within about 20% and as the square, for the pure crystal's). So near a sharp resonance it can be far from the rate at that very frequency. Mass and bonds interfere, so their separate parts don't add up to the whole. A resonance here is a frequency at which one scattering channel's phase shift rises through an odd multiple of π/2, where that channel scatters as strongly as it can. It may be sharp or very broad, and is counted only if the shift goes on by at least 0.1π before it falls back. The shifts are found with the crystal's spectrum smoothed over about 0.2% of its highest frequency, so a resonance that needs a sharper feature of that spectrum, such as a flat band's edge, isn't counted. In 200 tests on coarser grids of frequencies and wavevectors, 96% gave the same result within 3%. In the others the lowest resonance moved by up to 60%, or was found on only one grid.", "The pure crystal was relaxed in each method, at 0 K and with no thermal expansion. HSE06's was relaxed in r²SCAN with the hybrid's change in the forces and stress added, as found in a supercell of 64 atoms.", "Its harmonic force constants come from moving each atom by ±0.02 Å, in r²SCAN in a supercell of 216 atoms. HSE06's and PBEsol's are those, plus the method's own difference from r²SCAN in 64 atoms. Each supercell has one k-point, away from Γ, and a cutoff of 420 eV.", "Its third- and fourth-order constants were fitted to the forces in small, randomly shaken supercells, in r²SCAN and in PBEsol. HSE06 has no fit of its own. It takes r²SCAN's, with the third order multiplied by 1.02, the ratio of the two methods' cubic forces in one shaken supercell.", "The conductivity is the lattice's alone, with three-phonon, four-phonon and natural isotope scattering, and is a mean over directions unless one is named. Relaxation times were summed over a mesh of 29,791 wavevectors, except in the three lowest branches, which our own script summed over 6,000 distinct ones that crowd towards Γ. There the three- and four-phonon rates are interpolated, with the three-phonon ones near Γ calculated on meshes two and four times as fine. For longer waves than were calculated, both are taken to fall as the square of the frequency. What the full solution of the Boltzmann equation adds to the relaxation times' result was taken from a mesh of 9,261 wavevectors, and the tunnelling between branches was added."], "known_error": "This method missed our pass mark against measurements at 300 K. For 11 impurities that give few free carriers, r²SCAN's added thermal resistivity is typically off by a factor of 1.6, either way, where the mark was 1.5. The worst three are off by 2.5 to 3, and the conductivity itself typically by 22%. Of 21 pairs of their samples that differ clearly, 15 are in the right order. A twelfth impurity gave no result. It's much worse for dopants that give free carriers. For five in Si, 3C-SiC and GaN, the measured added resistivity is typically four times r²SCAN's, and can be far more, probably because the carriers' own scattering is left out. So these values aren't those of a crystal with that many free carriers. The change in the force constants is cut off beyond the nearest atoms, in every method alike. Against r²SCAN's own forces for a frozen sound wave, on ten dopants, that put the bonds' part of the scattering off by about 10% in the middle of the acoustic band, and by a typical factor of 1.5 (2.7 at worst) at the lowest frequencies tested, either way. Against published calculations of 12 defects, r²SCAN's added resistivity is within 40% for nine. For three shallow dopants it's about two to four times smaller than theirs, which we haven't explained."}, "results": {"r²SCAN": {"mean_conductivity_at_300_K_without_free_carriers_W_per_m_K": {"pure": 159, "1e17 per cm³": 159, "1e18 per cm³": 156, "1e19 per cm³": 137, "1e20 per cm³": 82.7, "1e21 per cm³": 31.2}, "defects_per_cm3_that_lower_it_by": {"a tenth": 6.3e+18, "half": 1.1e+20}, "with_1e20_defects_per_cm3": {"fall_at_300_K_percent": 48, "added_thermal_resistivity_at_300_K_m_K_per_kW": 5.8, "conductivity_at_300_K_with_part_of_the_scattering_W_per_m_K": {"the change of mass alone": 93.6, "the change of the bonds alone": 126}, "other_conductivities_W_per_m_K": {"at 200 K": {"pure": 285, "with_defects": 123}, "at 400 K": {"pure": 110, "with_defects": 64.3}, "at 600 K": {"pure": 67.1, "with_defects": 44.6}, "with boundaries that limit free paths to 20 nm, at 300 K": {"pure": 17.9, "with_defects": 13.7}, "with boundaries that limit free paths to 100 nm, at 300 K": {"pure": 46.2, "with_defects": 26.2}, "with boundaries that limit free paths to 1000 nm, at 300 K": {"pure": 95.0, "with_defects": 42.8}}, "below_which_half_of_the_heat_is_carried_by_relaxation_times_at_300_K": {"frequency_THz": {"pure": 3.1}, "free_path_nm": {"pure": 370}}, "mean_scattering_rates_of_phonons_at_300_K_per_ns": {"1 THz": {"by_the_defects": 0.12, "by_their_mass_alone": 0.095, "by_their_bonds_alone": 0.023, "in_the_pure_crystal": 0.95}, "1.5 THz": {"by_the_defects": 0.75, "by_their_mass_alone": 0.58, "by_their_bonds_alone": 0.13, "in_the_pure_crystal": 2.5}, "2 THz": {"by_the_defects": 3.3, "by_their_mass_alone": 2.5, "by_their_bonds_alone": 0.47, "in_the_pure_crystal": 5.5}, "3 THz": {"by_the_defects": 77, "by_their_mass_alone": 56, "by_their_bonds_alone": 3.8, "in_the_pure_crystal": 14}, "4 THz": {"by_the_defects": 110, "by_their_mass_alone": 89, "by_their_bonds_alone": 31, "in_the_pure_crystal": 41}, "6 THz": {"by_the_defects": 77, "by_their_mass_alone": 43, "by_their_bonds_alone": 22, "in_the_pure_crystal": 53}}}, "lowest_resonance": {"frequency_THz": 7.0}, "the_guest's_neighbours": [{"to": "4 Si", "distance_Å": 2.51, "stretching_constant_eV_per_Å2": 2.5}], "Si's_neighbours_in_the_pure_crystal": [{"to": "4 Si", "distance_Å": 2.36, "stretching_constant_eV_per_Å2": 7.8}], "principal_stiffnesses_against_moving_that_atom_alone_eV_per_Å2": {"Se": [7.8, 7.8, 7.8], "Si in the pure crystal": [13.8, 13.8, 13.8]}}, "HSE06": {"mean_conductivity_at_300_K_without_free_carriers_W_per_m_K": {"pure": 167, "1e17 per cm³": 167, "1e18 per cm³": 164, "1e19 per cm³": 144, "1e20 per cm³": 88.2, "1e21 per cm³": 33.2}, "defects_per_cm3_that_lower_it_by": {"a tenth": 6.5e+18, "half": 1.2e+20}, "with_1e20_defects_per_cm3": {"fall_at_300_K_percent": 47, "added_thermal_resistivity_at_300_K_m_K_per_kW": 5.4, "conductivity_at_300_K_with_part_of_the_scattering_W_per_m_K": {"the change of mass alone": 98.3, "the change of the bonds alone": 134}, "other_conductivities_W_per_m_K": {"at 200 K": {"pure": 302, "with_defects": 131}, "at 400 K": {"pure": 116, "with_defects": 68.5}, "at 600 K": {"pure": 70.9, "with_defects": 47.6}, "with boundaries that limit free paths to 20 nm, at 300 K": {"pure": 18.1, "with_defects": 14.0}, "with boundaries that limit free paths to 100 nm, at 300 K": {"pure": 46.6, "with_defects": 26.8}, "with boundaries that limit free paths to 1000 nm, at 300 K": {"pure": 97.0, "with_defects": 44.3}}, "below_which_half_of_the_heat_is_carried_by_relaxation_times_at_300_K": {"frequency_THz": {"pure": 3.0}, "free_path_nm": {"pure": 440}}, "mean_scattering_rates_of_phonons_at_300_K_per_ns": {"1 THz": {"by_the_defects": 0.12, "by_their_mass_alone": 0.093, "by_their_bonds_alone": 0.021, "in_the_pure_crystal": 0.88}, "1.5 THz": {"by_the_defects": 0.71, "by_their_mass_alone": 0.57, "by_their_bonds_alone": 0.12, "in_the_pure_crystal": 2.3}, "2 THz": {"by_the_defects": 3.1, "by_their_mass_alone": 2.5, "by_their_bonds_alone": 0.42, "in_the_pure_crystal": 5.0}, "3 THz": {"by_the_defects": 66, "by_their_mass_alone": 57, "by_their_bonds_alone": 3.4, "in_the_pure_crystal": 13}, "4 THz": {"by_the_defects": 100, "by_their_mass_alone": 87, "by_their_bonds_alone": 29, "in_the_pure_crystal": 39}, "6 THz": {"by_the_defects": 69, "by_their_mass_alone": 43, "by_their_bonds_alone": 21, "in_the_pure_crystal": 56}}}, "lowest_resonance": {"frequency_THz": 7.1}, "the_guest's_neighbours": [{"to": "4 Si", "distance_Å": 2.5, "stretching_constant_eV_per_Å2": 3.0}], "Si's_neighbours_in_the_pure_crystal": [{"to": "4 Si", "distance_Å": 2.35, "stretching_constant_eV_per_Å2": 8.1}], "principal_stiffnesses_against_moving_that_atom_alone_eV_per_Å2": {"Se": [8.5, 8.5, 8.5], "Si in the pure crystal": [14.3, 14.3, 14.3]}}, "PBEsol": {"mean_conductivity_at_300_K_without_free_carriers_W_per_m_K": {"pure": 127, "1e17 per cm³": 127, "1e18 per cm³": 125, "1e19 per cm³": 112, "1e20 per cm³": 71.7, "1e21 per cm³": 28.4}, "defects_per_cm3_that_lower_it_by": {"a tenth": 7.5e+18, "half": 1.5e+20}, "with_1e20_defects_per_cm3": {"fall_at_300_K_percent": 44, "added_thermal_resistivity_at_300_K_m_K_per_kW": 6.1, "conductivity_at_300_K_with_part_of_the_scattering_W_per_m_K": {"the change of mass alone": 79.4, "the change of the bonds alone": 105}, "other_conductivities_W_per_m_K": {"at 200 K": {"pure": 231, "with_defects": 108}, "at 400 K": {"pure": 87.3, "with_defects": 54.7}, "at 600 K": {"pure": 52.9, "with_defects": 37.4}, "with boundaries that limit free paths to 20 nm, at 300 K": {"pure": 15.3, "with_defects": 12.1}, "with boundaries that limit free paths to 100 nm, at 300 K": {"pure": 36.2, "with_defects": 22.3}, "with boundaries that limit free paths to 1000 nm, at 300 K": {"pure": 73.1, "with_defects": 36.7}}, "below_which_half_of_the_heat_is_carried_by_relaxation_times_at_300_K": {"frequency_THz": {"pure": 2.6}, "free_path_nm": {"pure": 540}}, "mean_scattering_rates_of_phonons_at_300_K_per_ns": {"1 THz": {"by_the_defects": 0.15, "by_their_mass_alone": 0.12, "by_their_bonds_alone": 0.029, "in_the_pure_crystal": 1.1}, "1.5 THz": {"by_the_defects": 0.98, "by_their_mass_alone": 0.77, "by_their_bonds_alone": 0.16, "in_the_pure_crystal": 2.8}, "2 THz": {"by_the_defects": 4.8, "by_their_mass_alone": 3.8, "by_their_bonds_alone": 0.6, "in_the_pure_crystal": 6.3}, "3 THz": {"by_the_defects": 120, "by_their_mass_alone": 100, "by_their_bonds_alone": 11, "in_the_pure_crystal": 21}, "4 THz": {"by_the_defects": 82, "by_their_mass_alone": 53, "by_their_bonds_alone": 51, "in_the_pure_crystal": 66}, "6 THz": {"by_the_defects": 60, "by_their_mass_alone": 36, "by_their_bonds_alone": 21, "in_the_pure_crystal": 84}}}, "lowest_resonance": {"frequency_THz": 6.8}, "the_guest's_neighbours": [{"to": "4 Si", "distance_Å": 2.5, "stretching_constant_eV_per_Å2": 2.9}], "Si's_neighbours_in_the_pure_crystal": [{"to": "4 Si", "distance_Å": 2.35, "stretching_constant_eV_per_Å2": 7.7}], "principal_stiffnesses_against_moving_that_atom_alone_eV_per_Å2": {"Se": [7.6, 7.6, 7.6], "Si in the pure crystal": [13.1, 13.1, 13.1]}}}, "agreement": "At 300 K, 1e20 of these defects per cm³ lower the mean conductivity by 48% in r²SCAN, 47% in HSE06 and 44% in PBEsol. So the methods agree closely on the added resistivity, whose largest value is 1.13 times the smallest. Beside that of the Si that it replaces, the guest's mean stiffness is 43% lower in r²SCAN, 40% lower in HSE06 and 42% lower in PBEsol. In every method the change of mass alone scatters more than that of the bonds. The lowest resonance is at 7.0 THz in r²SCAN, 7.1 THz in HSE06 and 6.8 THz in PBEsol.", "structure": {"host": {"cell_in_Å": {"r²SCAN": {"a": 5.44}, "HSE06": {"a": 5.432}, "PBEsol": {"a": 5.436}}, "sites_in_r²SCAN": [["Si", "8a", 0.125, 0.125, 0.125]], "origin_choice": 2, "starting_structure": "a measured one from the Crystallography Open Database"}, "the_guest's_place_in_r²SCAN_as_fractions_of_the_cell": [0.124, 0.126, 0.126], "nearby_atoms_in_r²SCAN_in_Å_from_the_guest_with_x_along_a_and_y_in_the_plane_of_a_and_b": [["Se", 0.0, 0.0, 0.0], ["Si", 1.45, -1.45, 1.44], ["Si", 1.45, 1.44, -1.45], ["Si", -1.45, 1.45, 1.45], ["Si", -1.44, -1.45, -1.45], ["Si", 0.03, 2.74, 2.74], ["Si", -2.73, -2.74, 0.03], ["Si", -2.74, -0.04, 2.74], ["Si", 2.74, 2.73, 0.03], ["Si", -0.03, 2.73, -2.74], ["Si", -2.73, 0.03, -2.74], ["Si", -2.74, 2.74, -0.04], ["Si", -0.03, -2.74, 2.73], ["Si", 2.74, 0.03, 2.73], ["Si", 0.04, -2.75, -2.75], ["Si", 2.74, -0.04, -2.75], ["Si", 2.74, -2.75, -0.04]]}, "notes": {"on all the methods": ["These values are for this defect alone, spread at random, with no clusters or precipitates. The higher concentrations may be far more than the crystal can dissolve.", "A charged defect comes with free carriers or with other defects that balance its charge, and their own scattering is left out, as is any heat that carriers conduct. For a shallow dopant, the free carriers can scatter more than the dopant does.", "Spin–orbit coupling is left out.", "In r²SCAN, the added resistivity at 1e20 per cm³ changes by 2.2% without the finest mesh of wavevectors, by relaxation times, and by 0.98% if the second neighbours' own force constants come from the strain alone.", "In the small supercell, one k-point leaves a force of up to 0.11 eV/Å in r²SCAN on the structure that was relaxed with several. So the defect feels its periodic images strongly there, and the other methods' differences from r²SCAN are less sure.", "The pure crystal's own force constants and scattering rates were calculated once beforehand, in 83 core-hours, which the runs below leave out.", "VASP prints its BRMIX warning once in a charged cell's first, rough run, since that starts from neutral atoms' density. That one is harmless."]}, "run_times": ["r²SCAN relaxation in VASP, 2 runs (64 to 216 atoms): 286 to 775 s each on 32 vCPUs (AMD EPYC, Intel Xeon).", "r²SCAN relaxation in VASP (64 atoms): 32 s on 16 vCPUs (AMD EPYC).", "r²SCAN force constants in VASP (64 atoms): 529 s on 16 vCPUs (AMD EPYC).", "the change in the force constants, and the supercell's stability, 4 runs: 2 to 3 s each on 4 vCPUs (AMD EPYC, Intel Xeon).", "r²SCAN force constants in VASP, 2 runs (216 atoms): 961 to 1,635 s each on 32 vCPUs (AMD EPYC, Intel Xeon).", "the T-matrix, and the Boltzmann equation in phono3py, 3 runs: 296 to 400 s each on 16 vCPUs (AMD EPYC, Intel Xeon).", "the scattering's phase shifts, for any resonances, 3 runs: 66 to 85 s each on 16 vCPUs (AMD EPYC).", "HSE06 relaxation in VASP (64 atoms): 183 s on 16 vCPUs (AMD EPYC).", "HSE06 force constants in VASP (64 atoms): 699 s on 16 vCPUs (AMD EPYC).", "PBEsol relaxation in VASP (64 atoms): 25 s on 16 vCPUs (Intel Xeon).", "PBEsol force constants in VASP (64 atoms): 135 s on 16 vCPUs (Intel Xeon)."]}